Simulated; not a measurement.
{"formula": "SrClF", "space_group": "P4/nmm", "property": "the elastic constants, and the bulk, shear and Young's moduli", "method": {"name": "small strains, starting from the crystal as relaxed in revTPSS", "program": "VASP 6.6.1", "run_in": "revTPSS", "as_run": ["VASP strained the relaxed crystal, in revTPSS."], "in_general": "The cell is strained slightly along each independent direction, its atoms are relaxed, and the elastic constants are read from the stresses, in the ground state's own method and magnetic order. The moduli are Hill's means for a dense polycrystal at 0 K. They say how a perfect crystal gives at first, and nothing of when it yields or breaks. Our DFT code, VASP or ABINIT gives the forces and stresses, and our own scripts fit the constants to them. Outside our DFT code they also relax the atoms, and they correct VASP's stress for its cutoff."}, "notes": ["VASP strained the relaxed crystal, in revTPSS."], "structure": {"origin_choice": 2, "cell": {"a": 4.13, "c": 6.985}, "sites": [["Sr", "2c", 0.25, 0.25, 0.2003], ["Cl", "2c", 0.25, 0.25, 0.645], ["F", "2a", 0.75, 0.25, 0]], "relaxed_in": "revTPSS", "starting_structure": "a measured one from the Crystallography Open Database"}, "values": {"bulk_modulus_in_GPa": 51, "shear_modulus_in_GPa": 26, "Young's_modulus_in_GPa": 67}, "notes_on_the_results": {"notes": ["Elastic constants in GPa (atoms relaxed under strains of about 1%, x along a and y in the plane of a and b): C₁₁ = 89.0, C₁₂ = 26.4, C₁₃ = 38.5, C₃₃ = 71.6, C₄₄ = 28.0, C₆₆ = 30.0.", "A polycrystal, by Hill's mean: bulk modulus 50.7 GPa, shear modulus 26.3 GPa, Young's modulus 67.3 GPa, Poisson's ratio 0.28."]}, "run_times": {"this_calculation": ["The learned potential PET-OMat, finite-difference Hessian to precondition DFT's relaxation, 4 runs (6 atoms): 8 to 14 s each on 4 vCPUs (AMD EPYC), summing to 40 s.", "VASP, revTPSS relaxation in a fixed cell for the elastic constants, 2 runs (6 atoms, 150 k-points, 2 steps): 69 to 70 s each on 16 vCPUs.", "VASP, revTPSS relaxation in a fixed cell for the elastic constants, 2 runs (6 atoms, 150 k-points, 2 steps): 2.8 to 2.9 min each on 4 vCPUs (AMD EPYC).", "Together these used 62 vCPU-minutes."]}}